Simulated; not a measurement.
{"formula": "LiIO3", "space_group": "P6_3", "property": "the electronic and static permittivities, Born charges and optical vibrations at Γ", "method": {"name": "the dielectric response, starting from the crystal as relaxed in r²SCAN+rVV10", "program": "our DFT code", "run_in": "r²SCAN+rVV10", "as_run": ["Our DFT code calculated the response to a field by perturbation theory in r²SCAN, and the vibrations at Γ from displacements in r²SCAN+rVV10, for the relaxed crystal."], "by_quantity": ["birefringence: r²SCAN, of the electrons alone, at long wavelengths; in size", "electronic permittivity: r²SCAN", "refractive index: r²SCAN, of the electrons alone, at long wavelengths"], "in_general": "Perturbation theory gives the electronic permittivity and, except in most magnets, the Born charges. Where it can't take the ground state's functional, another stands in. Harmonic vibrations give the ions' part. Against measurements, r²SCAN's electronic permittivity was typically 5% off (HSE06's 2%), at worst 31% high or 66% low, and the top frequency 3%. Across 120 crystals, r²SCAN's static permittivity was typically 4% off below 20, and 21% above. Our DFT code gives the electrons' response and force constants. A repeat uses VASP. Our own scripts take slopes where runs give only forces or Berry phases, impose symmetry and sum rules, find the modes, and apply Gonze and Lee's formulas."}, "notes": ["Our DFT code calculated the response to a field by perturbation theory in r²SCAN, and the vibrations at Γ from displacements in r²SCAN+rVV10, for the relaxed crystal."], "structure": {"cell": {"a": 5.436, "c": 5.05}, "sites": [["Li", "2a", 0, 0, 0], ["I", "2b", "1/3", "2/3", 0.0685], ["O", "6c", 0.0909, 0.7507, 0.2401]], "relaxed_in": "r²SCAN+rVV10", "starting_structure": "a measured one from the Crystallography Open Database"}, "values": {"electronic_permittivity": "3.58 (in r²SCAN)", "static_permittivity": 7.8, "refractive_index": "1.891 (in r²SCAN)", "birefringence": "0.13 (in r²SCAN)", "lowest_optical_vibration_at_Γ_in_cm⁻¹": 109, "highest_vibration_at_Γ_without_the_longitudinal_shift_in_cm⁻¹": 815, "highest_vibration_at_Γ_with_the_longitudinal_shift_in_cm⁻¹": 839}, "notes_on_the_results": {"notes": ["Electronic permittivity ε∞, with the ions held: 3.74 in the plane of a and b and 3.25 along c, with a mean of 3.58. Well below the gap and above the vibrations, the mean gives a refractive index of 1.891, and the birefringence is 0.130, with the lower index for a field along c.", "Born charges in e, as means over directions: Li +1.31 (principal values +1.08, +1.43 and +1.43), I +3.62 (principal values +3.15, +3.85 and +3.85), O −1.64 (principal values −2.63, −1.37 and −0.93). For a shift and a field along c they are +1.08, +3.15 and −1.41.", "Static permittivity, with the ions free and the cell held: 8.46 in the plane of a and b and 6.42 along c, with a mean of 7.78. Of the 4.21 that the ions add to the mean, 1.21 comes from the vibration at 332 cm⁻¹ (kinetic energy 87% O), 1.12 from that at 363 cm⁻¹ (90% Li) and 0.83 from that at 362 cm⁻¹ (71% O, 18% Li and 11% I). The lowest vibration that adds 0.1 or more is at 183 cm⁻¹ (92% O), and adds 0.31. The polar vibrations' mean frequency, weighted by what each adds and taken over inverse squares, is 333 cm⁻¹. That leaves out those under 183 cm⁻¹, which together add only 0.07.", "Optical vibrations at Γ, without the longitudinal shift, run from 109 to 815 cm⁻¹, and number 27. The lowest one's kinetic energy is 70% I and 27% O, and the highest one's 93% O. With the field that a long polar wave brings, the highest frequency in any direction is 839 cm⁻¹, and that vibration's kinetic energy is 85% O and 13% I."]}, "run_times": {"this_calculation": ["Our DFT code, r²SCAN+rVV10 finite-difference Γ-point phonons with their ground state (10 atoms, 5×5×5 k-mesh): 5.7 min on 16 vCPUs (AMD EPYC).", "Our DFT code, r²SCAN DFPT permittivity and Born charges with their ground state (10 atoms, 5×5×5 k-mesh): 49 s on 16 vCPUs (AMD EPYC).", "Together these used 1.7 vCPU-hours."]}}